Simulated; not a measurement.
{"formula": "Zr3O2", "space_group": "R-3c", "property": "optical response and colour of a metal", "method": {"name": "r²SCAN", "program": "dft", "known_error": "In our tests on 21 metals, its reflectance near 633 nm missed the measured one by 4 percentage points in the median, but by 19 to 28 in copper, TiN and AuAl₂, and in an earlier test by 38 in VN."}, "notes": ["The spectrum is that of independent particles, without local fields or spin–orbit coupling. The free electrons' damping isn't calculated, but taken as 0.1 eV. The transitions between bands are smeared by 0.1 eV, and their lifetimes, which would smooth peaks and dips, are left out.", "A reflectance is a flat surface's at normal incidence, and the colour is that of its mirror reflection in daylight. They and ε are means over polarisations. The film is free-standing and has that mean ε, and the sunlight is AM1.5G. The sphere is far smaller than the wavelength, and a value for a range is a mean over photon energy. The dip is the lowest clear local minimum from 390 to 750 nm, and its place is only rough.", "The lowest plasmon is taken as the first energy at which ε₁ rises through zero with an ε₂ under 2, or under 5 if that zero is sharp. The strongest peak of energy loss can lie far higher. Over 8 eV ε₁ often grazes zero, so the plasmon can be many eV wide, and another zero could have counted. Its energy hasn't been tested against measurement."], "values": {"unscreened_plasma_energy_of_free_electrons_eV": 1.63, "least_unscreened_plasma_energy_over_polarisations_eV": 1.45, "polarisation_of_plasmon_and_onset": "along c", "lowest_plasmon_eV": 14.91, "interband_onset_eV": null, "reflectance_percent": {"450 nm": 46, "550 nm": 48, "633 nm": 53, "650 nm": 54}, "permittivity_at_633_nm": {"ε1": 0.77, "ε2": 18}, "dip_in_reflectance": {"wavelength_nm": 420, "reflectance_percent": 44}, "interband_ε2": {"0.5 eV": 28, "0.75 eV": 28, "1 eV": 37, "1.25 eV": 33, "1.5 eV": 28, "2 eV": 18, "3 eV": 13, "5 eV": 8.1}, "colour_CIELAB": {"L*": 75, "a*": 2, "b*": 3, "C*": 4}, "sunlight_absorbed_by_an_opaque_piece_percent": 46, "daylight_through_a_10_nm_film_percent": 27, "width_of_hyperbolic_range_eV": 0.0, "absorption_of_a_small_sphere_in_water_um2_per_um3": {"400 to 700 nm": 15, "700 to 1350 nm": 4.0}, "mean_interband_ε2_from_800_to_2500_nm": 31}, "structure": {"cell": {"a": 5.603, "c": 15.866}, "sites": [["Zr", "18e", 0.3312, 0, 0.25], ["O", "12c", 0, 0, 0.1627]], "relaxed_in": "r²SCAN", "starting_structure": "a calculated one from the Alexandria database"}, "ground_state": {"method": "r²SCAN", "program": "dft", "energy_above_hull_meV_per_atom": 64, "magnetic_order": "none"}, "notes_on_the_results": {"notes": ["The free electrons' plasma energy is 1.63 eV (1.4 across c and 1.9 along c). The plasmon is given for light polarised along c, where the crystal conducts best. That polarisation's ε₁ first rises through zero at 0.24 eV, but with an ε₂ of 91 that is too damped to count as a plasmon. The lowest zero that is sharp, or has little loss, is the plasmon at 14.91 eV. By axis, the lowest plasmons are: 7.32 eV (a zero at 0.20 eV is too damped) across c and none under 8 eV (a zero at 0.24 eV is too damped) along c.", "Up to 8 eV, the mean ε₂ of the transitions between bands has a local peak of 36 at 1.0 eV. For light polarised along c, the ε₂ of the transitions between bands is already over 1 at 0.3 eV, the lowest energy that is looked at, so no onset is given. A clear window, in which it stays under 1 just above the plasmon, is looked for only where the plasmon lies under 5 eV.", "At 633 nm, by axis, ε is 4.1 + 20i across c and −5.9 + 15i along c. Depending on the polarisation, it reflects 51% across c and 58% along c, a contrast of 8 points by the unrounded values.", "The absorption of a small sphere of it in water has no strong, clear peak between 0.5 and 5 eV, but rises to 59 μm² per μm³ by 5 eV. The sphere's plasmon needs ε₁ near −3.5 and a small ε₂.", "From 2.64 eV to 3.65 eV, ε₁ is negative for one polarisation and positive for another, and that is the widest of several such stretches. But to count as hyperbolic it has to be larger in size than ε₂ in both, and no such range is 0.05 eV wide. Within that stretch it comes nearest at 3.22 eV, where ε is 4.5 + 14i across c and −4.3 + 14i along c."]}, "run_times": {"this_property": ["r²SCAN single point with independent-particle optics (10 atoms, 448 k-points, 75 empty bands): 45 min on 4 vCPUs (AMD EPYC)."]}}